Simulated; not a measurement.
{"formula": "SrNi2Ti2O7", "space_group": "Fmm2", "property": "magnetic ordering temperature, exchange couplings and magnons", "method": {"name": "r²SCAN linear response, with a classical Monte Carlo", "program": "The DFT code and UppASD 6.0.2"}, "notes": ["The spins are turned slightly, with all the electrons free to relax, and the energy is mapped on E = −Σ J e·e over pairs of unit vectors, so a positive J favours parallel spins.", "The magnons are from linear spin-wave theory without anisotropy.", "The response leaves out the U with which the crystal was relaxed.", "The Curie–Weiss temperature is much rougher than an ordering temperature, and can have the wrong sign where couplings compete.", "A coupling's neighbours are the number of such pairs that an atom of its first site has, on average.", "With the same couplings, quantum spins S would have mean-field and Curie–Weiss temperatures (S + 1)/S times as large as these classical ones.", "The remaining notes are on the crystal's structure and ground state.", "In our tests on oxides of divalent Mn or Ni, the gap in r²SCAN with a U was mostly too narrow, by up to 1.8 eV.", "r²SCAN+U can choose the wrong magnetic order, or give one to a crystal that really has none."], "caution": "Some of these results are doubtful; see the notes after them.", "values": {"neel_temperature_K": 163, "mean_field_temperature_K": 331, "curie_weiss_temperature_K": -287, "model_keeps_the_order": true, "magnon_bandwidth_meV": 97, "fastest_magnon_speed_km_per_s": 40, "slowest_magnon_speed_km_per_s": 3.8, "mean_spins_with_what_they_induce_μB": {"Ni": 1.9}, "chief_couplings": [{"pair": "Ni–Ni", "distance_Å": 2.85, "neighbours": 2, "spins": "opposed", "J_meV": 2.2}, {"pair": "Ni–Ni", "distance_Å": 2.87, "neighbours": 2, "spins": "parallel", "J_meV": 2.4}, {"pair": "Ni–Ni", "distance_Å": 4.04, "neighbours": 4, "spins": "opposed", "J_meV": -21.0}, {"pair": "Ni–Ni", "distance_Å": 9.05, "neighbours": 12, "spins": "opposed", "J_meV": -0.01}]}, "structure": {"cell": {"a": 5.697, "b": 16.204, "c": 5.732}, "sites": [["Sr", "4a", 0, 0, 0], ["Ni", "8b", 0.25, 0.25, 0.2183], ["Ti", "8c", 0, 0.1161, 0.5056], ["O", "4a", 0, 0, 0.4599], ["O", "8c", 0, 0.237, 0.466], ["O", "16e", 0.2455, 0.1174, 0.7187]], "relaxed_in": "r²SCAN+U (U = 2.4 eV on Ni and 1.4 eV on Ti)", "starting_structure": "a calculated one from the Alexandria database"}, "ground_state": {"method": "r²SCAN+U", "program": "dft", "energy_above_hull_meV_per_atom": 45, "magnetic_order": "antiferromagnetic"}, "notes_on_the_results": {"notes": ["In this calculation it is an insulator.", "All of one atom's couplings add up to: Ni +85.7 meV. In such a sum each counts as positive where it favours this order. The model fades them out between 7 and 14 Å, and each sum is of the faded ones, though the chief couplings are given whole. In the model, parallel spins lie 80 meV per spin above this order, with the structure held.", "In the model this order is stable against every small turn, so no spiral, canting or other order lies lower.", "In one direction its order has next to no stiffness, since its layers or chains are hardly coupled or since couplings cancel, and a lone layer or chain of such spins never quite orders. So the Monte Carlo's figure is only an estimate: the temperature at which the order spreads across the finite sample that was simulated, or across one of its layers. Whether and where the real crystal orders would depend on its anisotropy and on quantum fluctuations, which are left out.", "The response is on a k-mesh of 75 points, with a smearing of 0.05 eV.", "For Cr, Mn, Fe and Ni, r²SCAN's couplings are usually too strong (judging by Alaei et al., arXiv:2504.15764). Classical spins order too low, which partly hides that in the temperature.", "The remaining notes are on the crystal's structure and ground state.", "The crystal's relaxation began in space group Imm2 with 12 atoms in the primitive cell, and didn't keep that symmetry."]}, "run_times": {"this_property": ["r²SCAN single point (24 atoms, 60 k-points, spin-polarised, light settings): 19 s on 16 vCPUs (AMD EPYC).", "r²SCAN single point with exchange couplings (24 atoms, 75 k-points, spin-polarised): 7.6 min on 16 vCPUs (Intel Xeon).", "UppASD, classical Heisenberg Monte Carlo temperature scan with the model's ground state and spin waves (4 spins and 324 couplings per cell, supercells of some thousands of spins): 7.4 min on 2 vCPUs (AMD EPYC).", "Together these used 2.4 vCPU-hours."]}}